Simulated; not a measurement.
{"material": "amorphous InGaZnO₄", "defect": "Ge in place of Ga", "method": "These results are calculated by density functional theory, in the hybrid HSE06 unless a key names another functional. The film is modelled by 6 periodic cells, with no surface, which were chosen from 8 for a low energy and a wide gap. First the learned potential PET-MAD-S 1.6 quenched them from the melt at about 60 K/ps, with springs to keep hot anions from pairing. r²SCAN then aged each by keeping whichever of over 100 local disturbances lowered it, and r²SCAN+rVV10 relaxed it to zero stress. Plain r²SCAN then relaxed its atoms once more. Each site is a random Ga atom of a cell. The film only relaxes about the defect, and isn't melted or annealed with it, so an impurity that was there during growth may be bonded otherwise. Our plane-wave PAW DFT code relaxed each charge at fixed volume and spin, first in r²SCAN (500 eV) from distorted starts and from the neighbouring charges' structures, and then in HSE06 (450 eV) from the best of those, at the k-point (¼, ¼, ¼), with Γ too for the band edges. Spin–orbit coupling and zero-point motion are left out. Charged cells have Kumagai and Oba's correction, and vertical levels that of Gake et al., both in our own code, with the film's dielectric constants from perturbation theory in r²SCAN, at Γ in one to three of its cells.", "known_error": "In our tests, mostly on vacancies, H and main-group guests in oxides and nitrides, a site's thermodynamic level in HSE06 moved by 0.05 eV in VASP at the same structures (root mean square), by 0.2 in a cell four times as large, and by 0.2 with 60% more starts, which moved a mean of six sites by 0.1. Most hardly moved, and a few by 1 eV or more. Those starts moved HSE06's vertical levels by 0.4 eV, and formation energies in both HSE06 and r²SCAN by 0.2, apart from two sites in Si₃N₄. Where we compared them, HSE06's gaps of such cells lay from about 1.5 eV under measured ones (SiO₂ and AlN) to about 1 over (Nb₂O₅), so whether a level near an edge is in a real film's gap isn't settled.", "check_against_measurements": "In HSE06, eleven vertical levels in amorphous oxides were 0.9 eV from measured absorption, photoemission and detrapping energies (root mean square), which misses our bar of 0.6, though an absorption also has the attraction that these leave out. The error in a change was 1.2 eV, against 2.1 for predicting none. HSE06's thermodynamic levels in two silicate glasses failed against redox potentials in melts: under 80% of pairs were in order, and changes were worse than predicting none. A melt compensates each charge and these cells don't, and the errors follow the defect's charge, by about 1 eV for each unit.", "definitions": "A level is the Fermi level at which two relaxed charges are equal in energy, whatever barrier lies between them. A vertical level keeps the atoms of its first charge, and has no attraction between electron and hole. Each method's edges are its own highest filled and lowest empty levels of the same cell with nothing added. They can be tail states, and they and the film's own traps can lie on the miscoordinated atoms that a fast quench leaves. U is the level at which a charge gains an electron less that at which it loses one. It is given only at sites where every carrier is on or beside the defect, and the spin on the Ge changes in both steps with no bond between anions made or broken, so its mean needn't be the difference of the mean levels. A carrier counts as spread if under about half of it lies in a sphere of 15 atoms' volume. So small a cell can't hold a shallow, hydrogen-like state. A state with no unpaired electron is spin-restricted. Each method has its own state of each charge, which is the lowest that it found, except that one with a spread carrier has to be 0.7 eV lower to count, and one with a carrier trapped elsewhere 0.5 eV. Charges that weren't tried can be lower, as the film itself can trap further carriers. A bond is any contact within 0.45 Å of the covalent radii's sum that no third atom bridges at over 80°. Formation energies have the Fermi level at the method's own valence edge, and exchange atoms with Ge and α-Ga. They leave out what the glass itself gained, where undoing the defect shows a gain. If the Ge held all the change, its formal valence would be the charge plus 3. An atom's spin or share is that in its Voronoi cell.", "charges_tried": ["+1", "0", "−1"], "site": "3 of 6", "place_angstrom": [6.96, 1.76, 7.5], "bonds_of_the_Ga_that_was_there_in_r2scan": "O at 1.86, O at 1.88, O at 1.90, O at 1.98, O at 2.01 Å", "the_host_cells_atoms_by_number_of_bonds_in_r2scan": {"Ga": {"4": 9, "5": 6}, "In": {"5": 5, "6": 10}, "O": {"3": 24, "4": 36}, "Zn": {"4": 10, "5": 5}}, "structure_before_relaxing_made_from_the_r2scan_host": {"lattice_angstrom": [[11.193, -0.262, -0.136], [-0.263, 10.803, -0.078], [-0.131, -0.079, 10.673]], "positions_angstrom": {"Ga1": [0.13, 7.38, 0.63], "Ga2": [2.57, 9.74, 6.59], "Ga3": [3.86, 1.04, 4.49], "Ga4": [5.54, 6.13, 0.78], "Ga5": [9.32, 9.32, 11.38], "Ga6": [7.17, 3.53, 2.09], "Ga7": [4.3, 9.15, 3.38], "Ga8": [9.48, 0.46, 6.67], "Ga9": [1.56, 3.1, 3.45], "Ga10": [9.74, 8.74, 3.86], "Ga11": [3.21, 8.13, 0.65], "Ga12": [6.94, 7.1, 3.56], "Ga13": [5.36, 2.3, 10.32], "Ga14": [8.97, 8.47, 6.85], "In15": [2.09, 1.77, 6.79], "In16": [7.76, 2.2, 4.61], "In17": [4.68, 3.79, 7.03], "In18": [1.55, 6.71, 3.29], "In19": [4.29, 6.9, 5.77], "In20": [10.52, 3.91, 1.05], "In21": [4.56, 4.21, 3.6], "In22": [0.8, 10.43, 9.0], "In23": [10.08, 5.67, 8.34], "In24": [3.47, 1.12, 1.37], "In25": [7.38, 5.16, 6.05], "In26": [1.71, 4.87, 6.41], "In27": [4.36, 10.01, 8.98], "In28": [6.05, 9.75, 5.97], "In29": [10.47, 2.58, 8.89], "O30": [6.67, 5.79, 10.16], "O31": [5.87, 8.57, 9.52], "O32": [6.16, 5.68, 4.44], "O33": [0.9, 1.2, 2.87], "O34": [2.98, 0.22, 8.07], "O35": [9.38, 7.53, 10.98], "O36": [10.04, 7.03, 6.79], "O37": [8.85, 4.21, 4.88], "O38": [2.71, 8.86, 9.72], "O39": [5.22, -0.16, 4.45], "O40": [5.42, 5.82, 7.2], "O41": [2.51, 4.77, 2.8], "O42": [8.6, 4.72, 1.95], "O43": [3.66, 4.84, 5.39], "O44": [9.15, 9.92, 8.02], "O45": [8.77, 7.16, 3.83], "O46": [5.62, 4.69, 1.85], "O47": [3.22, 7.77, 4.12], "O48": [0.42, 6.83, 9.6], "O49": [-0.2, 3.56, 3.12], "O50": [3.35, 2.34, 3.22], "O51": [8.77, 1.85, 7.92], "O52": [-0.13, 6.12, 1.99], "O53": [9.45, 4.27, 9.84], "O54": [0.45, 5.91, 4.91], "O55": [8.03, 5.49, 7.95], "O56": [7.86, 10.2, 0.2], "O57": [9.86, 1.55, 5.19], "O58": [4.2, 8.91, 6.79], "O59": [9.37, 9.59, 5.44], "O60": [5.9, 2.95, 8.68], "O61": [3.92, 3.08, 0.32], "O62": [7.15, 2.77, 0.35], "O63": [11.04, 4.04, 7.35], "O64": [5.83, 8.32, 4.36], "O65": [7.58, 0.6, 5.98], "O66": [0.3, 1.29, 7.91], "O67": [6.65, 3.17, 6.26], "O68": [9.58, 9.92, 2.47], "O69": [3.78, 6.37, 0.36], "O70": [10.19, 1.86, 0.18], "O71": [6.25, 0.13, 8.1], "O72": [2.97, 10.47, 2.74], "O73": [1.63, 8.0, 1.54], "O74": [8.46, 1.89, 2.61], "O75": [1.28, 3.08, 5.32], "O76": [-0.26, 9.97, 10.75], "O77": [1.03, 9.05, 7.35], "O78": [1.89, 1.07, 10.51], "O79": [2.33, 6.77, 6.89], "O80": [4.07, 2.02, 6.03], "O81": [2.71, 3.54, 7.93], "O82": [0.37, 8.59, 4.12], "O83": [4.63, 8.82, 1.57], "O84": [7.16, 8.22, 7.02], "O85": [6.14, 2.79, 3.45], "O86": [6.78, 7.31, 1.72], "O87": [5.08, 0.62, 0.07], "O88": [1.14, 3.99, 0.0], "O89": [2.34, 0.1, 5.33], "Zn90": [9.83, 5.36, 3.58], "Zn91": [2.28, 2.82, 9.67], "Zn92": [7.39, 9.79, 8.87], "Zn93": [10.49, 3.36, 5.53], "Zn94": [0.44, 1.03, 1.0], "Zn95": [2.74, 4.76, 0.84], "Zn96": [8.29, 6.26, 0.84], "Zn97": [6.44, 6.92, 8.48], "Zn98": [6.34, 9.05, 0.74], "Zn99": [7.48, 4.16, 9.4], "Zn100": [1.2, 10.24, 3.52], "Zn101": [8.39, 1.27, 0.77], "Zn102": [10.22, 1.29, 3.25], "Zn103": [0.48, 7.66, 5.94], "Zn104": [1.86, 7.53, 8.55], "Ge105": [6.96, 1.76, 7.5]}}, "gap_in_hse06_ev": 2.7, "gap_in_r2scan_ev": 1.5, "levels": [{"charges": "+1/0", "above_valence_edge_in_hse06_ev": null, "below_conduction_edge_in_hse06_ev": null, "notes_on_hse06": ["Here there is no value, as a carrier is spread over the cell at charge 0."]}, {"charges": "0/−1", "above_valence_edge_in_hse06_ev": null, "below_conduction_edge_in_hse06_ev": null, "notes_on_hse06": ["Here there is no value, as a carrier is spread over the cell at charge 0 and −1."]}], "states_in_hse06": [{"charge": "+1", "unpaired_electrons": 0, "lowest_of_the_charges_tried_at_fermi_levels": "throughout the gap", "formation_energy_in_r2scan_ev": -0.76, "correction_included_in_hse06_ev": 0.16, "bonds_of_the_added_Ge": "O at 1.78, O at 1.80, O at 1.81, O at 1.90, O at 1.91 Å", "unpaired_electrons_tried_in_either_method": [0], "starts": {"HSE06": 1, "r²SCAN": 6}, "largest_force_ev_per_angstrom": 0.021}, {"charge": "0", "unpaired_electrons": 1, "carriers": "some spread over the cell", "bonds_of_the_added_Ge": "O at 1.77, O at 1.80, O at 1.82, O at 1.89, O at 1.92 Å", "atoms_with_most_spin": [{"atom": "In29", "spin": 0.03, "from_the_added_atom_angstrom": 3.9, "bonds": "O at 2.14, O at 2.15, O at 2.18, O at 2.19, O at 2.19 Å"}], "unpaired_electrons_tried_in_either_method": [1], "starts": {"HSE06": 2, "r²SCAN": 11}, "largest_force_ev_per_angstrom": 0.017}, {"charge": "−1", "unpaired_electrons": 0, "carriers": "some spread over the cell", "bonds_of_the_added_Ge": "O at 1.75, O at 1.81, O at 1.82, O at 1.90, O at 1.91 Å", "other_minima": [{"uncorrected_energy_over_this_in_hse06_ev": 0.71, "unpaired_electrons": 0, "carriers": "on or beside the defect"}, {"uncorrected_energy_over_this_in_hse06_ev": 0.75, "unpaired_electrons": 2}], "unpaired_electrons_tried_in_either_method": [0, 2], "starts": {"HSE06": 3, "r²SCAN": 19}, "largest_force_ev_per_angstrom": 0.047, "relaxed_positions_of_atoms_that_moved_over_0.15_angstrom": {"Ga8": [9.7, 0.3, 6.52], "O32": [6.09, 5.84, 4.52], "O51": [8.33, 2.24, 8.45], "O60": [5.7, 2.79, 8.62], "O64": [6.08, 8.58, 4.14], "O65": [7.68, 0.69, 6.18], "O66": [0.1, 1.2, 7.74], "O88": [1.19, 4.02, 0.14], "Zn99": [7.6, 4.05, 9.38]}}]}